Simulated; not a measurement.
{"formula": "La2ScZn3", "space_group": "P6_3/mmc", "property": "orbital make-up of the electronic states", "method": {"name": "r²SCAN, with Löwdin's projections of the states", "program": "our DFT code", "known_error": "In our tests on 61 crystals, our DFT code and VASP agreed within 0.05 eV on a centre and 1 point on a share nine times in ten, but another choice of orbitals often changes a share by 10 to 60% of itself, and typically moves a centre by 0.1 eV, or by 0.3 for an early metal's d and 0.7 for a metal's p."}, "notes": ["Our DFT code projects the states on free atoms' orbitals, made orthogonal by Löwdin's method, and our own script averages over energy, so counts and shares are approximate.", "A shell's centre is the mean energy of the middle 80% of its filled states, over all its element's atoms, and its marks are the means around their 10% and 90% points. Its count includes its share of the bonds, so a formally empty shell has one too.", "In our tests against measurement (in arXiv:1505.05245 and arXiv:2007.11150), r²SCAN put the d states of Zn and Cd 1.6 to 3.2 eV too high.", "Energies are from the Fermi level, and states are counted down to −12 eV, or −17 for La 5d, Sc 3d and Zn 3d. A shell may have gaps between its marks, so its centre is a mean and needn't be a level. Weight in a distant band can pull a mark far out, and the centre too.", "Densities of states are of both spins, and are converged to about 5%, except beside narrow peaks and in dips. Those at the Fermi level are averaged over about 0.1 eV, so beside a steep edge they take in its tail.", "The rest of the states lies in shells that aren't named, such as most elements' outer s, or in no orbital, as between the atoms. Most metals' empty p shells aren't projected on, so their neighbours' counts and shares take in part of that weight.", "The d shells of La and Sc are wide enough to take in part of the neighbours' states, so their weight in the filled states and at the Fermi level can be too high.", "The f shell of La is empty in the free atom, so its count is mixed in from other states, and its weight in the filled states and at the Fermi level depends much on the projection."], "structure": {"cell": {"a": 5.898, "c": 9.151}, "sites": [["La", "4f", "1/3", "2/3", 0.0731], ["Sc", "2a", 0, 0, 0], ["Zn", "6h", 0.8224, 0.6448, 0.25]], "relaxed_in": "r²SCAN", "starting_structure": "a calculated one from the Alexandria database"}, "values": {"filled_shells": {"La 5d": {"electrons_per_atom": 2.8, "centre_eV": -1.43, "lower_mark_eV": -4.8, "upper_mark_eV": -0.2}, "La 4f": {"electrons_per_atom": 0.2, "centre_eV": -0.88, "lower_mark_eV": -3.8, "upper_mark_eV": -0.1}, "Sc 3d": {"electrons_per_atom": 1.9, "centre_eV": -1.06, "lower_mark_eV": -4.0, "upper_mark_eV": -0.1}, "Zn 3d": {"electrons_per_atom": 9.9, "centre_eV": -7.04, "lower_mark_eV": -7.3, "upper_mark_eV": -6.8}}, "states_at_the_fermi_level_per_eV_per_atom": 0.91, "mean_states_per_eV_per_atom_in_ranges_from_the_fermi_level": {"−1.5 to 0 eV": 0.84, "−0.3 to 0 eV": 1.0, "0 to 0.3 eV": 0.8, "0 to 1.5 eV": 0.99}, "shares_at_the_fermi_level_percent": {"La 5d": 46, "Sc 3d": 25, "La 4f": 4, "Zn 3d": 1, "the rest": 24}, "states_at_the_fermi_level_per_eV_per_atom_of_its_element": {"La 5d": 1.24, "La 4f": 0.12, "Sc 3d": 1.35, "Zn 3d": 0.012}}, "ground_state": {"method": "r²SCAN", "program": "our DFT code", "energy_above_hull_meV_per_atom": 88, "magnetic_order": "none"}, "notes_on_the_results": {"notes": ["Within 1.5 eV of the Fermi level the density of states, per eV and atom and averaged over about 0.1 eV, is highest (1.48) at +1.35 eV. Within 1.5 eV of the Fermi level it is lowest (0.28) at the lower end of that range."]}, "run_times": {"this_property": ["Our DFT code, r²SCAN single point with density of states (12 atoms, 196 k-points, 1,183-point k-mesh for the density of states): 20 s on 16 vCPUs (AMD EPYC)."]}}